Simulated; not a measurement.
{"material": "Mo₃Si on BAs(110)", "family": "semiconductors under one contact", "design": {"semiconductor": "BAs", "face": "(110)", "contact": "Mo3Si"}, "name": "Mo₃Si on BAs(110)", "semiconductor": "BAs", "semiconductor_face": "(110)", "contact": "Mo3Si", "contact_structure": "A15", "contact_space_group": "Pm-3n", "spin": "none, so any magnetic order is left out", "terminating_element": null, "segregated_element": null, "method": "Periodic cells of alternating semiconductor and contact, each with two interfaces and its own orientation of the contact, which takes the strain. The learned potential PET-MAD chose each cell's endings and arrangement. Our DFT code then relaxed all but the semiconductor's middle in r²SCAN (PAW, 480 eV). A barrier joins r²SCAN's Fermi level to the bulk's HSE06 band edges through the electrostatic potential in that middle, with spin–orbit coupling in the valence edge. It and the interface energy are means of the cell's two interfaces. The interface energy is against the bulk semiconductor and the strained contact, whose strain energy is the learned potential's, at the chemical potentials given, which are in the middle of any range that is left free, and against the pure element for any added atoms. That with no reservoir has each cell at the potentials that favour it least, of those that the two crystals allow. A relaxation has settled once its forces are under 0.12 eV/Å and the next step promises under 0.03 eV, or once they are under 0.35 eV/Å and two steps have gained under 0.03 eV.", "check_against_measurements": {"summary": "The calculated electron barriers were compared with 84 published values, for cleanly laid metals and a few silicides on 16 semiconductors, and their difference between two semiconductors under one contact was 0.42 eV off (root mean square), or 0.38 eV without two partly finished cases. Diamond, SiC, GaN and ZnO were then set aside, as their barriers had been 0.6 to 1.2 eV off in separate checks of changing the contact, and on the other eleven it was 0.30 eV off, against 0.58 eV for predicting none, with barriers that were 0.16 eV too low on average, and nearly 0.4 eV on ZnS, ZnTe and CdTe. The difference between two contacts on one III–V crystal was worse than predicting none, and so was that between two nitrides or other such compounds on Si or Ge. On Ge, counting a later comparison, six of the seven contacts that were calculated under 0.35 eV measure 0.49 to 0.60. The ordered alloys, InAs, GaSb, AlSb, AlP, BP, BAs, BeTe, CdSe, the polar faces of CdS, compound contacts on any of these but Si and Ge, hole barriers, interface energies and the effect of changing the face are unchecked.", "properties": {"electron barrier": {"bar": "missed, with an error in a change of 0.42 eV, against a bar of 0.40 and 1.50 for predicting no change, once two partly finished cases are counted", "least_change_taken_as_resolved": "0.45 eV"}}, "failed": {"a barrier's change between two contacts on one III–V crystal": "an error in a change of 0.22 eV, against a bar of 0.40 and 0.17 for predicting no change", "a barrier's change between two nitrides or other such compounds on Si or Ge": "an error in a change of 0.36 eV, against a bar of 0.40 and 0.26 for predicting no change"}}, "notes": ["with one cell, the barrier is that of the arrangement found, and another search could give a different one", "arsenic's chemical potential is against its layers as r²SCAN relaxed them, which lie much further apart than in grey arsenic", "every interface is clean and at 0 K; the search lets the outer 3 to 4 Å of each crystal mix, which for a reactive metal can take up most or all of the contact, as that may be only 11 Å thick", "the search is short and can miss the lowest arrangement, and the barriers have no image lowering or band bending", "the k-mesh is shifted to leave out the zone's centre, so states at a band's very edge aren't sampled; a negative barrier means that the Fermi level lies in the band, and its size is rough", "VASP supplied the band edges' small steps from the k-mesh to the true extrema, and the spin–orbit shift"], "electron_barrier_eV": 1.33, "hole_barrier_eV": 0.43, "hse06_band_gap_eV": 1.76, "interface_energy_J_per_m2": 2.03, "interface_energy_with_no_reservoir_J_per_m2": 2.14, "values_are": "means over the cells", "cells_without_a_result": 0, "barrier_standard_error_eV": 0.14, "barrier_standard_error_is": "from the 0.14 eV by which such a contact's cells usually scatter", "chemical_potentials_against_the_elements_eV": {"B": -0.1, "As": -0.1, "Mo": -0.22, "Si": -0.66}, "cells": [{"contact_face": "(110)", "contact_strains_percent": [-2.0, -2.0], "area_angstrom2": 64.8, "formula": "As49B47Mo45Si16", "electron_barrier_eV": 1.33, "hole_barrier_eV": 0.43, "interface_energy_J_per_m2": 2.03, "k_mesh": [4, 4, 1], "largest_force_eV_per_angstrom": 0.073, "relaxation_settled": true, "thickest_mixed_layer_angstrom": 1.3, "contact_atoms": 61, "contact_atoms_over_3.6_angstrom_from_the_semiconductors": 39, "structure_from_the_learned_potential": {"lattice_angstrom": [[6.769, 4.786, 0.0], [-6.769, 4.786, 0.0], [-0.939, 0.32, 34.253]], "species": ["Mo", "Mo", "Mo", "Mo", "Si", "Si", "Si", "Si", "Mo", "Mo", "Mo", "Mo", "As", "Mo", "Mo", "Mo", "B", "Mo", "As", "As", "B", "As", "As", "B", "As", "B", "As", "B", "B", "As", "B", "As", "B", "As", "As", "B", "As", "B", "B", "As", "B", "As", "B", "As", "B", "As", "B", "As", "B", "As", "B", "As", "B", "As", "B", "As", "B", "As", "B", "As", "B", "As", "B", "As", "B", "As", "B", "As", "B", "As", "B", "As", "B", "As", "B", "As", "B", "As", "B", "As", "B", "As", "B", "As", "B", "As", "B", "As", "B", "As", "B", "As", "B", "As", "B", "As", "B", "B", "As", "B", "As", "As", "B", "As", "As", "As", "B", "B", "B", "As", "As", "B", "Mo", "Si", "Si", "Si", "Si", "Mo", "Mo", "Mo", "Mo", "Mo", "Mo", "Mo", "Mo", "Mo", "Mo", "Mo", "Mo", "Si", "Si", "Si", "Si", "Mo", "Mo", "Mo", "Mo", "Mo", "Mo", "Mo", "Mo", "Mo", "Mo", "Mo", "Mo", "Si", "Si", "Si", "Si", "Mo", "Mo", "Mo", "Mo", "Mo", "Mo", "Mo", "Mo"], "cartesian_positions_angstrom": [[1.136, 6.223, -14.352], [2.939, 3.844, -14.323], [1.106, 1.413, -14.308], [-3.85, 3.799, -14.245], [0.241, 3.753, -13.61], [3.826, 6.266, -13.564], [0.338, 8.586, -13.473], [-3.114, 6.236, -13.452], [-0.684, 6.121, -12.655], [-2.033, 3.725, -12.367], [-0.68, 1.342, -12.339], [4.695, 3.772, -12.338], [2.075, 5.18, -12.17], [1.872, 2.808, -11.856], [-4.788, 5.02, -11.821], [1.525, 7.348, -11.326], [-0.595, 7.313, -10.878], [-2.494, 6.182, -10.814], [-0.073, 9.212, -10.433], [-0.051, 3.652, -10.335], [-1.586, 2.361, -10.28], [-3.304, 3.691, -10.077], [3.483, 3.63, -10.062], [2.246, 1.888, -10.02], [1.659, 6.067, -8.674], [0.045, 4.77, -8.502], [-1.734, 1.291, -8.478], [3.352, 4.86, -8.445], [-0.046, 0.121, -8.426], [-1.66, 5.934, -8.404], [-3.334, 4.73, -8.276], [-5.032, 5.931, -8.272], [1.675, 7.165, -6.845], [-0.01, 8.384, -6.82], [0.027, 3.59, -6.792], [-1.693, 7.205, -6.779], [3.385, 3.627, -6.762], [-1.682, 2.409, -6.746], [1.716, 2.419, -6.691], [-3.381, 3.525, -6.681], [-3.387, 4.785, -5.053], [1.679, 5.986, -5.108], [0.005, -0.01, -5.089], [-1.692, 5.989, -5.083], [-0.002, 4.785, -5.09], [-1.676, 1.192, -5.076], [3.387, 4.802, -5.071], [-5.073, 5.979, -5.044], [-1.692, 7.18, -3.384], [-3.384, 3.59, -3.384], [1.692, 2.393, -3.384], [0.0, 8.376, -3.384], [1.692, 7.18, -3.384], [0.0, 3.59, -3.384], [-1.692, 2.393, -3.384], [3.384, 3.59, -3.384], [-6.769, 4.786, -1.692], [-1.692, 5.983, -1.692], [3.384, 4.786, -1.692], [-5.077, 5.983, -1.692], [-3.384, 4.786, -1.692], [1.692, 5.983, -1.692], [0.0, 4.786, -1.692], [-1.692, 1.197, -1.692], [1.692, 2.393, 0.0], [0.0, 8.376, 0.0], [-1.692, 2.393, 0.0], [3.384, 3.59, 0.0], [-1.692, 7.18, 0.0], [-3.384, 3.59, 0.0], [1.692, 7.18, 0.0], [0.0, 3.59, 0.0], [3.384, 4.786, 1.692], [-5.077, 5.983, 1.692], [0.0, 4.786, 1.692], [-1.692, 1.197, 1.692], [-6.769, 4.786, 1.692], [-1.692, 5.983, 1.692], [-3.384, 4.786, 1.692], [1.692, 5.983, 1.692], [-1.692, 2.393, 3.384], [3.384, 3.59, 3.384], [1.692, 7.18, 3.384], [0.0, 3.59, 3.384], [1.692, 2.393, 3.384], [0.0, 8.376, 3.384], [-1.692, 7.18, 3.384], [-3.384, 3.59, 3.384], [0.002, 4.78, 5.108], [-1.686, 1.195, 5.054], [-3.394, 4.788, 5.078], [1.69, 5.979, 5.083], [3.385, 4.798, 5.06], [-5.082, 5.992, 5.089], [0.003, 0.004, 5.066], [-1.696, 5.971, 5.057], [-1.684, 2.424, 6.693], [-1.687, 7.191, 6.732], [0.024, 8.356, 6.749], [1.706, 7.182, 6.758], [3.356, 3.582, 6.759], [-3.389, 3.579, 6.766], [1.659, 2.394, 6.79], [-0.0, 3.609, 6.856], [-1.736, 5.918, 8.364], [-1.667, 1.246, 8.365], [3.329, 4.851, 8.419], [-3.444, 4.752, 8.444], [-0.011, 9.51, 8.449], [1.661, 1.177, 8.495], [1.674, 6.05, 8.506], [0.024, 4.765, 8.636], [4.914, 3.534, 9.382], [-3.847, 4.068, 10.359], [2.708, 4.146, 10.447], [-0.682, 1.834, 10.469], [-0.538, 6.498, 10.555], [0.127, 8.93, 10.977], [2.033, 1.742, 11.028], [0.091, 4.138, 11.028], [2.057, 6.56, 11.084], [-2.308, 7.698, 12.089], [4.471, 5.315, 12.089], [-2.289, 2.924, 12.149], [-2.29, 5.316, 12.16], [-4.871, 4.15, 12.87], [1.884, 4.126, 12.902], [0.316, 1.728, 12.901], [0.312, 6.537, 12.937], [2.78, 6.525, 13.798], [-3.995, 6.534, 13.802], [-0.583, 8.916, 13.763], [-0.576, 4.129, 13.801], [3.632, 4.135, 14.658], [-3.158, 4.134, 14.66], [-1.441, 1.729, 14.668], [-1.445, 6.527, 14.687], [1.096, 5.329, 15.55], [-5.679, 5.326, 15.549], [1.094, 2.935, 15.552], [1.09, 7.723, 15.549], [5.32, 4.129, 16.444], [-1.456, 4.129, 16.43], [3.64, 6.523, 16.431], [-3.146, 6.527, 16.441], [-0.614, 6.528, 17.311], [-0.591, 1.733, 17.295], [2.784, 4.133, 17.298], [-4.008, 4.135, 17.304], [0.263, 4.141, 18.166], [0.258, 8.915, 18.202], [1.928, 6.531, 18.162], [1.908, 1.735, 18.204], [-2.347, 5.324, 19.018], [4.486, 5.32, 19.049], [-2.29, 2.93, 18.996], [-2.331, 7.715, 19.078]]}, "structure_relaxed_in_r2scan": {"lattice_angstrom": [[6.769, 4.786, 0.0], [-6.769, 4.786, 0.0], [-0.979, 0.47, 34.233]], "species": ["Mo", "Mo", "Mo", "Mo", "Si", "Si", "Si", "Si", "Mo", "Mo", "Mo", "Mo", "As", "Mo", "Mo", "Mo", "B", "Mo", "As", "As", "B", "As", "As", "B", "As", "B", "As", "B", "B", "As", "B", "As", "B", "As", "As", "B", "As", "B", "B", "As", "B", "As", "B", "As", "B", "As", "B", "As", "B", "As", "B", "As", "B", "As", "B", "As", "B", "As", "B", "As", "B", "As", "B", "As", "B", "As", "B", "As", "B", "As", "B", "As", "B", "As", "B", "As", "B", "As", "B", "As", "B", "As", "B", "As", "B", "As", "B", "As", "B", "As", "B", "As", "B", "As", "B", "As", "B", "B", "As", "B", "As", "As", "B", "As", "As", "As", "B", "B", "B", "As", "As", "B", "Mo", "Si", "Si", "Si", "Si", "Mo", "Mo", "Mo", "Mo", "Mo", "Mo", "Mo", "Mo", "Mo", "Mo", "Mo", "Mo", "Si", "Si", "Si", "Si", "Mo", "Mo", "Mo", "Mo", "Mo", "Mo", "Mo", "Mo", "Mo", "Mo", "Mo", "Mo", "Si", "Si", "Si", "Si", "Mo", "Mo", "Mo", "Mo", "Mo", "Mo", "Mo", "Mo"], "cartesian_positions_angstrom": [[1.159, 6.166, -14.324], [2.967, 3.801, -14.285], [1.142, 1.354, -14.284], [-3.846, 3.747, -14.2], [0.24, 3.677, -13.602], [3.868, 6.221, -13.559], [0.35, 8.522, -13.442], [-3.058, 6.206, -13.456], [-0.635, 5.954, -12.584], [-2.073, 3.663, -12.302], [-0.674, 1.319, -12.321], [4.728, 3.756, -12.33], [2.156, 5.178, -12.12], [1.905, 2.81, -11.865], [-4.759, 5.002, -11.806], [1.58, 7.334, -11.286], [-0.566, 7.389, -11.035], [-2.476, 6.144, -10.834], [-0.056, 9.234, -10.44], [-0.055, 3.798, -10.394], [-1.495, 2.352, -10.357], [-3.299, 3.66, -10.045], [3.522, 3.599, -10.052], [2.252, 1.834, -10.05], [1.651, 6.066, -8.653], [0.031, 4.789, -8.49], [-1.72, 1.306, -8.496], [3.357, 4.865, -8.448], [-0.053, 0.111, -8.425], [-1.684, 5.919, -8.398], [-3.335, 4.716, -8.238], [-5.034, 5.918, -8.281], [1.672, 7.161, -6.83], [-0.015, 8.377, -6.811], [0.02, 3.59, -6.79], [-1.699, 7.198, -6.779], [3.388, 3.628, -6.764], [-1.685, 2.409, -6.747], [1.713, 2.423, -6.704], [-3.39, 3.521, -6.655], [-3.388, 4.792, -5.04], [1.676, 5.983, -5.104], [0.006, -0.008, -5.088], [-1.693, 5.99, -5.082], [-0.003, 4.786, -5.087], [-1.677, 1.188, -5.078], [3.385, 4.801, -5.071], [-5.075, 5.983, -5.05], [-1.692, 7.18, -3.384], [-3.384, 3.59, -3.384], [1.692, 2.393, -3.384], [0.0, 8.376, -3.384], [1.692, 7.18, -3.384], [0.0, 3.59, -3.384], [-1.692, 2.393, -3.384], [3.384, 3.59, -3.384], [-6.769, 4.786, -1.692], [-1.692, 5.983, -1.692], [3.384, 4.786, -1.692], [-5.077, 5.983, -1.692], [-3.384, 4.786, -1.692], [1.692, 5.983, -1.692], [0.0, 4.786, -1.692], [-1.692, 1.197, -1.692], [1.692, 2.393, 0.0], [0.0, 8.376, 0.0], [-1.692, 2.393, 0.0], [3.384, 3.59, 0.0], [-1.692, 7.18, 0.0], [-3.384, 3.59, 0.0], [1.692, 7.18, 0.0], [0.0, 3.59, 0.0], [3.384, 4.786, 1.692], [-5.077, 5.983, 1.692], [0.0, 4.786, 1.692], [-1.692, 1.197, 1.692], [-6.769, 4.786, 1.692], [-1.692, 5.983, 1.692], [-3.384, 4.786, 1.692], [1.692, 5.983, 1.692], [-1.692, 2.393, 3.384], [3.384, 3.59, 3.384], [1.692, 7.18, 3.384], [0.0, 3.59, 3.384], [1.692, 2.393, 3.384], [0.0, 8.376, 3.384], [-1.692, 7.18, 3.384], [-3.384, 3.59, 3.384], [0.002, 4.785, 5.1], [-1.687, 1.194, 5.057], [-3.387, 4.792, 5.072], [1.691, 5.982, 5.084], [3.384, 4.799, 5.068], [-5.078, 5.992, 5.088], [0.004, 0.005, 5.066], [-1.695, 5.973, 5.055], [-1.683, 2.43, 6.685], [-1.689, 7.184, 6.718], [0.02, 8.352, 6.741], [1.714, 7.19, 6.756], [3.362, 3.583, 6.769], [-3.383, 3.586, 6.756], [1.658, 2.398, 6.796], [0.001, 3.616, 6.843], [-1.728, 5.924, 8.365], [-1.641, 1.272, 8.384], [3.34, 4.871, 8.436], [-3.436, 4.76, 8.447], [-0.032, 9.495, 8.444], [1.658, 1.166, 8.485], [1.674, 6.053, 8.498], [0.022, 4.782, 8.631], [4.879, 3.522, 9.37], [-3.803, 4.117, 10.356], [2.693, 4.209, 10.452], [-0.687, 1.958, 10.459], [-0.565, 6.576, 10.585], [0.075, 9.037, 10.947], [2.006, 1.821, 10.985], [0.059, 4.232, 11.022], [2.044, 6.642, 11.067], [-2.328, 7.771, 12.112], [4.463, 5.397, 12.025], [-2.298, 3.003, 12.167], [-2.308, 5.391, 12.142], [-4.884, 4.214, 12.845], [1.867, 4.194, 12.903], [0.323, 1.83, 12.899], [0.298, 6.638, 12.945], [2.764, 6.595, 13.792], [-4.012, 6.61, 13.799], [-0.587, 9.021, 13.741], [-0.576, 4.223, 13.806], [3.623, 4.22, 14.662], [-3.178, 4.22, 14.65], [-1.451, 1.809, 14.662], [-1.45, 6.619, 14.696], [1.087, 5.407, 15.557], [-5.688, 5.399, 15.541], [1.084, 3.018, 15.56], [1.07, 7.803, 15.562], [5.314, 4.214, 16.417], [-1.46, 4.214, 16.398], [3.623, 6.604, 16.408], [-3.164, 6.616, 16.423], [-0.63, 6.609, 17.304], [-0.612, 1.82, 17.287], [2.776, 4.216, 17.306], [-4.011, 4.21, 17.294], [0.246, 4.241, 18.171], [0.25, 9.008, 18.194], [1.904, 6.622, 18.162], [1.89, 1.823, 18.193], [-2.386, 5.408, 19.003], [4.462, 5.397, 19.036], [-2.302, 3.013, 18.994], [-2.307, 7.803, 19.068]]}}], "notes_on_the_results": {"notes": ["the search could add or remove atoms at the chemical potentials given, as if from a reservoir, and the interface energy includes what that gained; had the two crystals been their only source, with pure elements left over, the same cells would give 2.14 J/m², or less if those elements reacted in turn"]}, "run_times": ["structure search with the learned potential PET-MAD (157 atoms): 940 s on 16 vCPUs (AMD EPYC).", "r²SCAN relaxation in our DFT code (157 atoms): 542 s on 16 vCPUs (AMD EPYC).", "r²SCAN single point in our DFT code (157 atoms): 842 s on 16 vCPUs (AMD EPYC)."]}